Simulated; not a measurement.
{"formula": "AgIn4GaSe8", "space_group": "P-42m", "property": "Raman spectrum", "method": {"name": "harmonic modes at Γ, from force constants by displacements in r²SCAN+rVV10, and Born charges and Raman tensors by perturbation theory in r²SCAN, with Placzek's formula for a powder's areas at 532 nm and 300 K, off resonance", "program": "The DFT code, with our own scripts for the modes, their symmetries and their areas", "known_error": "In our tests on 40 insulators, half of 110 measured Raman lines were met within 1.4%, and nine in ten within 7%; the line of largest area was the one that is measured strongest in 8 of 10 crystals (whose spectra we took from memory), and no efficiency was set against a measured one."}, "notes": ["Strongest means of largest area. Widths aren't calculated, and a narrow line may stand taller.", "Only a few kinds of bond are examined in naming a mode's motion, so it may also stretch others.", "Stability away from Γ wasn't calculated.", "The remaining notes are on the crystal's structure and ground state.", "r²SCAN+rVV10 puts Cu's and Ag's filled d levels too high, so such a compound's gap is typically 0.6 to 1.1 eV too narrow, and can close."], "caution": "Some of these results are doubtful; see the notes after them.", "structure": {"cell": {"a": 5.795, "c": 11.533}, "sites": [["Ag", "1a", 0, 0, 0], ["In", "4m", 0, 0.5, 0.2522], ["Ga", "1b", 0.5, 0.5, 0.5], ["Se", "4n", 0.2401, 0.2401, 0.3986], ["Se", "4n", 0.2731, 0.2731, 0.8795]], "relaxed_in": "r²SCAN+rVV10", "starting_structure": "a calculated one, made by putting other elements into a structure from the Materials Project or the Crystallography Open Database and relaxing it with the learned potential PET-OMat"}, "values": {"lines_allowed_by_symmetry": 25, "strongest_line_cm-1": 159, "strongest_line_percent_of_area": 22, "strongest_line_efficiency_1e-9_per_cm_per_sr": 3400, "total_efficiency_1e-9_per_cm_per_sr": 16000, "lines": [{"frequency_cm-1": 32, "symmetry": "E", "area_percent_of_strongest": null, "kinetic_energy_and_motion": "Ag 48%, Se 40%"}, {"frequency_cm-1": 43, "symmetry": "E", "area_percent_of_strongest": null, "kinetic_energy_and_motion": "In 66%, Se 33%"}, {"frequency_cm-1": 45, "symmetry": "B2", "area_percent_of_strongest": null, "kinetic_energy_and_motion": "Ag 66%, Se 31%"}, {"frequency_cm-1": 63, "symmetry": "B1", "area_percent_of_strongest": "<1", "kinetic_energy_and_motion": "In 72%, Se 28%"}, {"frequency_cm-1": 64, "symmetry": "A1", "area_percent_of_strongest": 61, "kinetic_energy_and_motion": "Se 55%, In 45%"}, {"frequency_cm-1": 67, "symmetry": "E", "area_percent_of_strongest": 40, "kinetic_energy_and_motion": "Se 47%, In 32%, Ga 20%"}, {"frequency_cm-1": 80, "symmetry": "E", "area_percent_of_strongest": 2, "kinetic_energy_and_motion": "Se 64%, In 30%"}, {"frequency_cm-1": 82, "symmetry": "E", "area_percent_of_strongest": 36, "kinetic_energy_and_motion": "In 54%, Se 40%"}, {"frequency_cm-1": 110, "symmetry": "B2", "area_percent_of_strongest": 1, "kinetic_energy_and_motion": "Se 60%, Ga 37%"}, {"frequency_cm-1": 128, "symmetry": "A1", "area_percent_of_strongest": 47, "kinetic_energy_and_motion": "Se 99%"}, {"frequency_cm-1": 135, "symmetry": "B2", "area_percent_of_strongest": 1, "kinetic_energy_and_motion": "Se 82%"}, {"frequency_cm-1": 140, "symmetry": "E", "area_percent_of_strongest": 35, "kinetic_energy_and_motion": "Se 50%, Ag 39%"}, {"frequency_cm-1": 159, "symmetry": "A1", "area_percent_of_strongest": 100, "kinetic_energy_and_motion": "Se 97%"}, {"frequency_cm-1": 160, "symmetry": "B2", "area_percent_of_strongest": 3, "kinetic_energy_and_motion": "Se 84%"}, {"frequency_cm-1": 174, "symmetry": "E", "area_percent_of_strongest": 14, "kinetic_energy_and_motion": "Se 64%, In 36%; stretches In–Se"}, {"frequency_cm-1": 187, "symmetry": "E", "area_percent_of_strongest": "<1", "kinetic_energy_and_motion": "Se 67%, In 32%; stretches In–Se"}, {"frequency_cm-1": 188, "symmetry": "A1", "area_percent_of_strongest": 49, "kinetic_energy_and_motion": "Se 99%"}, {"frequency_cm-1": 192, "symmetry": "B1", "area_percent_of_strongest": 4, "kinetic_energy_and_motion": "Se 99%; stretches In–Se"}, {"frequency_cm-1": 211, "symmetry": "E", "area_percent_of_strongest": 1, "kinetic_energy_and_motion": "In 51%, Se 49%; stretches In–Se"}, {"frequency_cm-1": 212, "symmetry": "B2", "area_percent_of_strongest": "<1", "kinetic_energy_and_motion": "Se 50%, In 38%; stretches In–Se"}, {"frequency_cm-1": 219, "symmetry": "B2", "area_percent_of_strongest": "<1", "kinetic_energy_and_motion": "Se 43%, Ga 37%, In 19%; stretches Ga–Se"}, {"frequency_cm-1": 219, "symmetry": "E", "area_percent_of_strongest": 5, "kinetic_energy_and_motion": "Se 61%, In 37%; stretches In–Se"}, {"frequency_cm-1": 227, "symmetry": "B1", "area_percent_of_strongest": "<1", "kinetic_energy_and_motion": "Se 73%, In 27%; stretches In–Se"}, {"frequency_cm-1": 237, "symmetry": "A1", "area_percent_of_strongest": 56, "kinetic_energy_and_motion": "Se 51%, In 49%; stretches In–Se"}, {"frequency_cm-1": 244, "symmetry": "E", "area_percent_of_strongest": 1, "kinetic_energy_and_motion": "Ga 62%, Se 35%; stretches Ga–Se"}], "optical_modes_by_where_symmetry_allows_them": {"Raman": "5A1 + 3B1", "Raman and infrared": "6B2 + 11E", "neither Raman nor infrared": "3A2"}, "mean_electronic_permittivity": 7.18}, "ground_state": {"method": "r²SCAN+rVV10", "program": "dft", "energy_above_hull_meV_per_atom": 11, "magnetic_order": "none"}, "notes_on_the_results": {"notes": ["Its lines under 50 cm⁻¹ aren't counted among the strongest, in the shares or in the efficiencies. They lie close to the laser's own line, and their areas go nearly as the inverse square of an unsure frequency. As calculated, and in percent of the strongest line above 50 cm⁻¹, those areas are 12 at 32, under 1 at 43 and 11 at 45 cm⁻¹.", "In the vibration at 159 cm⁻¹, with the largest move of an atom taken as 0.1 Å, the first-order changes of length include +0.06 Å for Ga–Se (2.43 Å long), +0.01 to +0.04 Å for In–Se (2.56 to 2.66 Å long, and changing most at 2.66) and −0.07 Å for Ag–Se (2.63 Å long).", "For the three strongest lines above 50 cm⁻¹, the sites with at least 15% of the kinetic energy are: Se1 (66%) and Se2 (31%) in the A1 line at 159 cm⁻¹; In (45%), Se2 (35%) and Se1 (19%) in the A1 line at 64 cm⁻¹; In (49%), Se2 (26%) and Se1 (25%) in the A1 line at 237 cm⁻¹. An element's sites are numbered in the structure's order.", "With a least direct gap of only 0.86 eV in r²SCAN+rVV10, the Raman strengths are rough, and in our test a gap of 1.2 eV gave ZnO the wrong strongest line. They grow fast as a gap narrows, so any error in the gap shows in them, and a laser of 2.33 eV that is near the real gap, or above it, gives other strengths, by resonance.", "Polar modes are given at their transverse frequencies, with only the Raman area that is scattered within about 15 cm⁻¹ of those. Their longitudinal and oblique waves scatter at other frequencies, up to 254 cm⁻¹, and are left out of the lines, the total and the shares."]}, "run_times": {"this_property": ["r²SCAN+rVV10 finite-difference Γ-point phonons with their ground state (14 atoms, 64 k-points): 2.0 min on 16 vCPUs (AMD EPYC).", "r²SCAN DFPT permittivity and Born charges with their ground state (14 atoms, 64 k-points, 216-point k-mesh for the density and further k-points of its own for the field's response): 4.1 min on 4 vCPUs (AMD EPYC 9R45).", "r²SCAN DFPT Raman tensors and χ⁽²⁾ with their ground state (14 atoms, 32 k-points, 405-point k-mesh for the density and further k-points of its own for the field's response): 14 min on 16 vCPUs (AMD EPYC).", "Together these used 4.4 vCPU-hours."]}}